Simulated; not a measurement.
{"formula": "Tl3Cu3Ta2S8", "space_group": "C2", "property": "point defect", "of": {"defect": "Ti on Ta's site"}, "method": {"name": "r²SCAN+rVV10 supercell at one k-point, searched from several starting structures in PBEsol, corrected for its size, and set against HSE06's band edges", "program": "VASP 6.6.1, with our DFT code for the band edges and the permittivity, and pydefect 0.10.1 for the correction", "known_error": "Twenty-four acceptors' levels were 0.26 eV from measured ones on average, and mostly too deep, and localised holes were up to 0.8 eV too deep; formation energies were 0.5 eV off for Schottky and Frenkel pairs, nearly all in halides, and a like calculation of neutral oxygen vacancies was 0.8 eV off."}, "notes": ["Charges from +1 to −1 were calculated, in a supercell of 64 atoms whose images lie 11.7 Å apart. There, at one mean-value k-point, away from Γ, VASP relaxed ten defect structures with PBEsol, and then, with r²SCAN+rVV10, the best at each charge that the defect held. A relaxation stops, often at its first step in the second functional, once it is predicted to gain under 4 meV more in the first or 8 meV in the second, and that gain is counted. One that runs out of steps may have up to 50 meV left. The size correction (after Kumagai and Oba) uses a static permittivity of 13.4 to 18.8 by axis.", "Where Ti has a partly filled d or f shell, its levels are less sure, since r²SCAN misplaces such a shell.", "Only the nearest neighbours are listed, so longer bonds may be left out. In such a compound of Tl, HSE06's gap may be too wide as well as too narrow, and the levels' depths err with it. The edges' error also passes into the formation energies of charged states, and of those with a shallow or localised carrier.", "The remaining notes are on the crystal's structure and ground state.", "r²SCAN+rVV10 puts Cu's and Ag's filled d levels too high, so such a compound's gap is typically 0.6 to 1.1 eV too narrow, and can close.", "With spin–orbit coupling a gap in r²SCAN+rVV10 is usually too narrow, so it needn't be nearer the real one than the gap without."], "caution": "Some of these results are doubtful; see the notes after them.", "structure": {"cell": {"a": 19.234, "b": 5.514, "c": 7.237, "beta": 96.31}, "sites": [["Tl", "2a", 0, 0, 0], ["Tl", "4c", 0.1785, 0.5091, 0.2071], ["Cu", "2b", 0, 0.747, 0.5], ["Cu", "4c", 0.1263, 0.2452, 0.6808], ["Ta", "4c", 0.1317, 0.7449, 0.6911], ["S", "4c", 0.0383, 0.5094, 0.7564], ["S", "4c", 0.0945, 0.9798, 0.436], ["S", "4c", 0.1663, 1.0016, 0.9319], ["S", "4c", 0.2191, 0.4918, 0.6293]], "relaxed_in": "r²SCAN+rVV10", "starting_structure": "a calculated one from the Materials Project"}, "values": {"host_band_gap_eV": 2.62, "stable_charges": [0, -1], "further_charges_may_be_stable": true, "transition_levels": [{"charges": "0/-1", "above_valence_band_eV": 0.23, "below_conduction_band_eV": 2.39}], "formation_energy_with_fermi_level_at_valence_band_top_eV": {"+1": 1.56, "0": 1.06, "-1": 1.29}, "formation_energy_with_fermi_level_in_mid_gap_eV": -0.02, "growth_for_these_energies": {"favours_the_defect": "most", "chemical_potentials_from_elements_at_0_K_eV": {"Ti": -4.61, "Ta": -3.9}, "in_equilibrium_with": ["solid CuS₂ from the Materials Project", "solid CuTaS₃ from the Materials Project", "solid TlTaS₃ from the Materials Project", "solid Tl₂Cu₂TiS₄ (structure by analogy)"]}, "unpaired_electrons": {"0": 1, "-1": 0}}, "ground_state": {"method": "r²SCAN+rVV10", "program": "our DFT code", "energy_above_hull_meV_per_atom": 0, "magnetic_order": "none"}, "notes_on_the_results": {"notes": ["Aligned by the mean electrostatic potential, HSE06's valence-band top lies 0.49 eV below r²SCAN+rVV10's, and its conduction-band bottom 0.17 eV above r²SCAN+rVV10's, whose gap is 1.96 eV with the supercell's settings. These values leave out spin–orbit coupling, which narrows the ground state's gap by 0.22 eV. Unless it is said below, a deep level stays put while those edges move, so its depth changes by that edge's shift.", "At the level (0/−1) the hole is localised on a single Cu (one with 4 S neighbours), though it is at the point of spreading. Its energy is taken from the orbital that it empties, in the distorted cell with that orbital filled, since r²SCAN would spread it out, and moves with the valence-band top from r²SCAN to HSE06. In our tests holes that spread this far over their neighbours came out 0.2 to 0.3 eV too deep in a cell of the usual size. So this acceptor may really be shallow. It isn't known whether the defect can turn positive, since no starting structure put a second hole into the first one's distortion.", "At a charge of −1, it has 4 S at 2.25 to 2.29 Å and 3 Cu at 2.74 Å, where Ta had 4 S at 2.27 to 2.31 Å and 3 Cu at 2.76 Å. At a charge of 0 the defect has the localised hole. 30% of its orbital is on one Cu, with 10% on another Cu and 19% in all on two S nearby. The first Cu's 4 bonds to S, of 2.30 to 2.34 Å, shorten by between 0.00 and 0.11 Å. Farther out, one Tl at 5.44 Å moves most, by 0.20 Å outwards.", "At a charge of +1 it or the atoms near it can rearrange, but the best such structure that was found misses being stable by 0.50 eV where it comes nearest: it has 4 S at 2.24 to 2.31 Å and 3 Cu at 2.63 to 2.88 Å, where Ta had 4 S at 2.27 to 2.31 Å and 3 Cu at 2.76 Å, and lies 0.4 Å off the site, and one S atom has moved 1.4 Å off its site, and two S have formed a bond of 2.13 Å.", "The following capture's numbers are only for information, and aren't settled, since the carrier is loosely trapped, and in GaN such a one's emission came out 0.8 eV too low. At a charge of 0 the defect can capture an electron from the conduction-band bottom, which frees 2.39 eV. The atoms then move, by 5.1 amu^½ Å in mass-weighted distance, and give 0.40 eV to phonons, so the emission peaks at 2.00 eV. Of that relaxation, 0.15 eV is the correction for the cell's size, mostly for the ions' polarisation beyond it. The motion and its forces are only those within the cell. By the forces that set off that motion, the phonons' mean energy is 31 meV, and so the Huang–Rhys factor is 13. That makes the band 0.26 eV wide at half its height in the cold, and 0.36 eV at 300 K. The two states' parabolas cross 2.5 eV up, which is the classical barrier to capture without light. Any error in HSE06's gap passes into these energies.", "With the Fermi level less than 1.33 eV below the conduction-band bottom its energy is below zero, so it would form until it had pushed the Fermi level back."]}, "run_times": {"this_property": ["Our DFT code, r²SCAN single point (16 atoms, 30 k-points): 19 s on 4 vCPUs (AMD EPYC).", "Our DFT code, r²SCAN single point (16 atoms, 135 k-points): 12 s on 16 vCPUs (AMD EPYC).", "Our DFT code, r²SCAN single point with band energies, 2 runs (16 atoms, 30 k-points): 11 s (bands at 27 k-points) and 27 s (bands at 79 k-points) on 16 vCPUs (AMD EPYC).", "Our DFT code, HSE06 single point with band energies (16 atoms, 30 k-points, bands at 2 k-points): 3.1 min on 16 vCPUs (Intel Xeon).", "Our DFT code, r²SCAN single point with band energies (16 atoms, 48 k-points, bands at 4 k-points): 36 s on 4 vCPUs (Intel Xeon).", "Our DFT code, r²SCAN DFPT Γ-point phonons, permittivity and Born charges with their ground state (16 atoms, 48 k-points, further k-points of its own for the field's response): 2.4 min on 16 vCPUs (Intel Xeon).", "Our DFT code, r²SCAN DFPT Γ-point phonons with their ground state (16 atoms, 162 k-points): 4.1 min on 16 vCPUs (Intel Xeon).", "pydefect, finite-size charge corrections, 12 runs: 2 to 4 s each on 4 vCPUs (AMD EPYC), summing to 33 s.", "Its runs, timed or not, include those on the perfect crystal, and any on an element, but not those behind its hull of competing phases."]}}